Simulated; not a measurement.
{"formula": "Cs3PbCe3Te8", "space_group": "R-3m", "property": "magnetic ground state among collinear orders", "method": {"name": "r²SCAN+rVV10", "program": "dft", "known_error": "On compounds of Ce, Yb and the actinides in our tests, it told rightly whether a magnet has a net moment or is an antiferromagnet in 29 of 41, and gave moments to 30 of 43 that have no magnetic order. Its competing phases and elements may have used any of our builds. Put on one zero, their energies agreed within 0.13 meV per atom in nine of ten, but about one magnetic run in fifty ended in another state."}, "notes": ["The moments are spins alone, and a site's is that within a sphere whose radius is about 0.4 of its atom's shortest bond.", "A label such as Te2 counts that element's sites, in the structure's order.", "The polarisation is averaged over about 0.1 eV.", "r²SCAN leaves the 4f electron of trivalent Ce at the Fermi level, which can make an insulator a metal. A partly filled 4f shell has several states in r²SCAN, and a calculation can end in one that is up to 0.1 eV per atom above the lowest.", "r²SCAN+rVV10 can give a metal moments that are too large, or that the real one lacks, and can choose the wrong order.", "The moment on Ce is the spin alone, without the orbital moment, which opposes the spin and is usually larger."], "caution": "Some of these results are doubtful; see the notes after them.", "structure": {"cell": {"a": 9.16, "c": 26.601}, "sites": [["Cs", "9d", 0.5, 0, 0.5], ["Pb", "3a", 0, 0, 0], ["Ce", "9e", 0.5, 0, 0], ["Te", "6c", 0, 0, 0.2687], ["Te", "18h", 0.1587, 0.8413, 0.602]], "relaxed_in": "r²SCAN+rVV10", "starting_structure": "a calculated one from the Alexandria database"}, "values": {"magnetic_order": "ferromagnetic", "kind_of_order_is_decided_in_this_method": true, "net_moment_μB_per_formula_unit": 1.0, "magnetisation_T": 0.018, "site_moments_μB": {"Ce": [0.65, -0.06], "Te2": [-0.01, -0.04]}, "spin_polarisation_at_fermi_level_percent": 96, "whole_band_gap_of_the_insulating_spin_eV": 0.42}, "ground_state": {"method": "r²SCAN+rVV10", "program": "dft", "energy_above_hull_meV_per_atom": 80}, "notes_on_the_results": {"notes": ["By their coarse meshes of k-points, the list's energies can be several meV off.", "This is the lowest state found from four collinear starts. The list's distances and energies, per magnetic atom, are from rougher runs with fewer k-points, on the structure relaxed from parallel spins. With the full k-points, and relaxed only where that promised a gain, the best other state lies 37 meV per magnetic atom higher. The atoms that count as magnetic here are 2/3 of the Ce.", "In its magnetic order, a distortion shifts atoms by up to 0.03 Å, which is averaged out in the structure that is given. Before that averaging, 2/3 of Ce has 6 Te (2 at 3.11, 2 at 3.13 and 2 at 3.16 Å) and 1/3 has 6 Te (4 at 3.07 and 2 at 3.14 Å).", "The ground state's Fermi level lies less than 0.1 eV below a gap of about 0.3 eV, with 1 hole between them for every 15 atoms. It is a half-metal, with its gap in the minority spin.", "Its bands and formation energy have no values with spin–orbit coupling, since the further runs for that didn't find the crystal's magnetic state again.", "The sizes of their spin moments in μB with the coupling, and in brackets without it, are: Ce 0.06 to 0.63 (0.06 to 0.65), net 0.99 (1.00) per formula unit."]}}